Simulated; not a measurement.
{"formula": "BiRhO3", "space_group": "Pnma", "property": "lattice thermal conductivity", "of": {"temperature_K": 600}, "method": {"name": "the phonons' Boltzmann equation with three-phonon, four-phonon and isotope scattering, and wave-like tunnelling between branches, on forces from r²SCAN", "program": "The DFT code, phono3py 4.13 and FourPhonon 1.3, with our own scripts for the force constants", "known_error": "In our tests near 300 K, some in PBEsol, crystals that were too anharmonic for this method or had imaginary modes came out at 0.3 to 4 times the measured value."}, "notes": ["The crystal is taken as perfectly ordered, and any mixing of its elements on one kind of site, as in a solid solution, would usually lower the conductivity, and greatly if their masses differ widely.", "An element's sites are numbered in the order in which the structure lists them.", "Wavevectors q are in the reciprocal axes of the conventional cell.", "The vibrations are calculated without spin–orbit coupling, which can shift them with such heavy atoms.", "The remaining notes are on the crystal's structure and ground state.", "A real form can lie above another if it is made at high pressure or temperature. DFT can also misrank two forms, as r²SCAN puts rutile above anatase, and hcp Co above bcc."], "caution": "Some of these results are doubtful; see the notes after them.", "structure": {"cell": {"a": 5.853, "b": 7.756, "c": 5.361}, "sites": [["Bi", "4c", 0.0632, 0.25, 0.4846], ["Rh", "4a", 0, 0, 0], ["O", "4c", 0.4589, 0.25, 0.618], ["O", "8d", 0.1865, 0.5428, 0.6723]], "relaxed_in": "r²SCAN", "starting_structure": "a calculated one from the Materials Project"}, "values": {"conductivity_W_per_m_K": null}, "ground_state": {"method": "r²SCAN", "program": "dft", "energy_above_hull_meV_per_atom": 26, "magnetic_order": "none"}, "notes_on_the_results": {"notes": ["The conductivity isn't settled, since at 600 K the calculated widths of its phonons are on average 26.9% of their frequencies, counting none as over 100%, and we trust this perturbation theory only up to 8%. Without four-phonon scattering, whose calculated rates are unsure once they are so high, the mean width would be 13.0%. The fitted force constants give no imaginary phonon.", "The solution itself came to 1.02 W/(m K), as a mean over directions. That and the figures below may be far off, and count as no values. In our tests, crystals that were too anharmonic mostly came out at 0.4 to 0.9 times their measured conductivities, but CuI at 4 times. The force constants were fitted to the forces in 70 randomly displaced supercells, with Born charges found by perturbation theory with r²SCAN.", "By direction, the solution came to 0.97 W/(m K) along a, 1.22 along b and 0.86 along c.", "The heat capacity is 3.22 MJ/(m³ K). In displacements as large as classical thermal motion's, the cubic forces are 23% of the harmonic ones. The strongest bonds set that figure, which says little of a loosely held atom. Over all the modes, most of which carry little heat, the phonons' widths are on average 26.9% of their frequencies, and would be 13.0% without four-phonon scattering. Four-phonon collisions make 39% of the scattering of those that carry the heat.", "Half of the heat is carried by phonons below 68 cm⁻¹, and nine tenths below 486, in a spectrum that reaches 579. Half is carried by free paths of over 1.0 nm, in modes that hold 1.6% of the heat capacity. Half is carried by phonons that are faster than 2.2 km/s, and half by those that live longer than 0.68 ps. These medians follow whichever modes still carry the heat, so more scattering can raise them.", "By frequency, in steps of 100 cm⁻¹ from zero, the shares of the heat are 58, 11, 5, 8, 10 and 9%. By branch, counted from the lowest at each wavevector, the first 6 carry 16, 25, 7, 2, 2 and 2%, and the other 54 together 47%.", "These are the 8 modes with the largest shares of the heat on this mesh of 315 wavevectors, each with its number of equivalent wavevectors, its frequency, speed and lifetime, and their joint share: branch 2 at q = (0, 1/5, 0), ×2, 24 cm⁻¹, 2.7 km/s, 15 ps, 5.6%; branch 2 at q = (1/7, 0, 0), ×2, 24 cm⁻¹, 2.8 km/s, 9.6 ps, 3.9%; branch 2 at q = (0, 1/5, 1/9), ×4, 31 cm⁻¹, 2.7 km/s, 5.3 ps, 3.4%; branch 1 at q = (0, 1/5, 1/9), ×4, 31 cm⁻¹, 2.6 km/s, 5.0 ps, 3.0%; branch 2 at q = (0, 0, 1/9), ×2, 21 cm⁻¹, 2.9 km/s, 8.1 ps, 2.8%; branch 1 at q = (0, 1/5, 0), ×2, 22 cm⁻¹, 2.6 km/s, 6.6 ps, 2.4%; branch 3 at q = (1/7, 0, 0), ×2, 44 cm⁻¹, 5.2 km/s, 1.7 ps, 2.4%; branch 1 at q = (1/7, 1/5, 0), ×4, 32 cm⁻¹, 2.5 km/s, 2.6 ps, 1.4%. The modes nearest Γ also stand for the longer waves that the mesh misses, so their shares, and those of the lowest frequencies, depend on the mesh. The four-phonon rates are sampled at random, so the lifetime and share of a mode that is scattered mostly that way can be far off.", "It would be 49% higher without four-phonon scattering, the same with one isotope of each element, and the same by relaxation times, which treat every collision as resisting the flow. Tunnelling between modes gives 60% of it, or 0.61 W/(m K), which is left out of the shares of the heat above. Our own correction for the longest sound waves, which phono3py's mesh samples poorly, gives 6% of the conductivity. In grains of 100 nm, whose walls scatter every phonon, it is 0.99 W/(m K), or 97% as much. Of the heat in those grains, tunnelling aside, half is carried below 80 cm⁻¹ and nine tenths below 494, and the lowest three branches carry 44%. With the bulk crystal's tunnelling, the conductivity within such a grain is 0.95 W/(m K) along a, 1.17 along b and 0.84 along c. Tunnelling isn't calculated again for the mean values without four-phonon scattering, with one isotope of each element and in grains, but is held at 0.61 W/(m K).", "By the fitted force constants, the lowest optical mode at Γ is 46 cm⁻¹, moving the atoms mostly along b, with 50% of its kinetic energy on O (48% on O2), 32% on Bi and 18% on Rh; and the lowest mode of the waves that double the cell, at q = (1/2, 0, 0), is 39 cm⁻¹, moving the atoms mostly along b, with 88% of its kinetic energy on Bi and 11% on O (10% on O2). Under 40 cm⁻¹ the fit can be off by tens of cm⁻¹, and can hide a weak instability.", "At 600 K its phonons are strongly damped. Heat then also shifts their frequencies, which is left out, and can change the value by a third or more.", "A separate calculation of its harmonic spectrum, by frozen waves, found no imaginary mode at its own wavevectors.", "The remaining notes are on the crystal's structure and ground state.", "Another structure of this formula, one built by analogy with a form of CaRhO₃, in space group Cmcm, lies 25 meV per atom below the crystal.", "In our tests on compounds of Rh, Ir, Pd, Pt or Au with oxygen or a halogen, so narrow a gap in r²SCAN was typically 45 to 65% narrower than HSE06's, which may itself be too wide."]}, "run_times": {"this_property": ["Drawing of randomly displaced supercells: 2 s on 4 vCPUs (AMD EPYC).", "r²SCAN single point, 74 runs: from 10 s (60 atoms, 2×2×2 k-mesh) to 57 s (100 atoms, 9 k-points) on 16 vCPUs (AMD EPYC), summing to 33 min.", "r²SCAN DFPT permittivity and Born charges with their ground state (20 atoms, 96 k-points, further k-points of its own for the field's response): 41 s on 16 vCPUs (AMD EPYC).", "phono3py and FourPhonon, phonon Boltzmann transport with three-phonon scattering and randomly sampled four-phonon processes, after a fit of force constants to given forces (20 atoms, 315 three-phonon q-points): 4.1 min on 16 vCPUs (Intel Xeon).", "Together these used 10 vCPU-hours."]}}